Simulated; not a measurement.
{"material": "amorphous Y₀.₈Al₀.₂O₁.₅ on Si", "family": "amorphous insulators on silicon, germanium and other cubic channels", "design": {"channel": "Si", "host": "Y", "guest": "Al", "share": 0.2, "nitrogen": 0}, "what": "one cell of amorphous Y₀.₈Al₀.₂O₁.₅", "formula": "Al8Y32O60", "method": "Quenched from the melt with the learned potential PET-MAD, which also gave the vibrations, and relaxed with its cell in r²SCAN (our DFT code). The gap with vibrations is from one snapshot, so its difference from the gap at rest is noisy. A gap is at Γ. It passes over one filled level for every 20 anions, and up to as many empty ones that are spread over fewer than ten atoms. The optical permittivity is from r²SCAN in VASP.", "check_against_measurements": {"summary": "This method failed its check, against internal photoemission from one group on 12 channels and photoemission from seven groups on silicon. Between channels, a change in the insulator's conduction edge over the channel's valence edge was 0.68 eV off (root mean square), where 0.5 was allowed and predicting no change gives 0.70. A change of insulator was 0.69 eV off for electrons, against 0.64, and 0.87 for holes, against 0.92. Without silica, both were about twice as far off as predicting no change. Against internal photoemission, the conduction edges of insulators other than silica lay 0.5 eV too low on silicon, on average, and 0.5 eV too high on germanium. Barriers for holes were 0.7 eV too high on average, and Al₂O₃'s and HfO₂'s on silicon 0.9 to 2.3 eV too high. Nine of the alloy channels weren't compared, SiGe among them. The channel's gap, which the barrier for electrons subtracts, is unchecked, as are the density, the permittivity and the bonds.", "properties": {}}, "caveats": ["By our own rule, a cell is partly crystallised if its cations' strongest Bragg peak is over half a perfect crystal's. Glassy ones have 0.15 to 0.4 of it, and some lie between.", "The hybrid's gaps of these glasses can miss those of real films by about 2 eV either way. Silica's is 9.9 eV against a measured 8.9 (Afanas'ev and Stesmans, 2000)."], "quench_ps": 13.8, "partly_crystallised": false, "density_g_cm3": 4.647, "optical_permittivity_zz": 3.546, "gap_ev": {"r2scan": 4.432, "hse06": 5.423, "dielectric_dependent_pbe0": 6.451, "dielectric_dependent_pbe0_with_vibrations": 6.2}, "cations": {"Al": {"anions_around": 4.125, "median_bond_angstrom": 1.768}, "Y": {"anions_around": 6.375, "median_bond_angstrom": 2.288}}, "largest_force_left_ev_angstrom": 0.049, "structure_from_learned_potential": {"lattice_angstrom": [[11.327, 0.0, 0.0], [0.0, 11.327, 0.0], [0.0, 0.0, 11.327]], "sites_fractional": [["Y", 0.333, 0.8554, 0.4394], ["Y", 0.5649, 0.6759, 0.8214], ["O", 0.4465, 0.2637, 0.1406], ["Al", 0.1617, 0.3802, 0.5238], ["Al", 0.6085, 0.8833, 0.2642], ["O", 0.8235, 0.1391, 0.0966], ["Y", 0.8876, 0.1966, 0.5979], ["Al", 0.5566, 0.9384, 0.9896], ["O", 0.6234, 0.3651, 0.9726], ["O", 0.0361, 0.2905, 0.5076], ["Y", 0.367, 0.0932, 0.2129], ["O", 0.5796, 0.0784, 0.9244], ["Y", 0.5576, 0.3114, 0.7923], ["Y", 0.7888, 0.473, 0.9523], ["O", 0.1321, 0.1766, 0.9669], ["O", 0.3657, 0.5161, 0.2153], ["O", 0.4668, 0.9703, 0.5936], ["Y", 0.6218, 0.2043, 0.0834], ["O", 0.7619, 0.827, 0.2074], ["O", 0.8543, 0.1501, 0.3848], ["Y", 0.0923, 0.32, 0.1079], ["Y", 0.097, 0.7887, 0.9094], ["Y", 0.873, 0.9474, 0.0826], ["O", 0.6533, 0.6348, 0.4921], ["O", 0.0574, 0.7435, 0.2833], ["O", 0.2801, 0.2948, 0.4794], ["O", 0.2558, 0.1359, 0.6977], ["O", 0.8153, 0.803, 0.5094], ["Y", 0.3833, 0.742, 0.0721], ["O", 0.4496, 0.849, 0.9184], ["Y", 0.383, 0.3418, 0.3202], ["O", 0.6932, 0.2566, 0.2538], ["Al", 0.1816, 0.0298, 0.9772], ["O", 0.8421, 0.9929, 0.8803], ["Al", 0.8117, 0.6542, 0.4799], ["Y", 0.3506, 0.5806, 0.6378], ["Y", 0.8259, 0.7906, 0.833], ["Y", 0.0548, 0.6144, 0.6909], ["O", 0.2022, 0.6848, 0.0359], ["Y", 0.1017, 0.0013, 0.6798], ["O", 0.3861, 0.3113, 0.8614], ["O", 0.9661, 0.2966, 0.2542], ["Y", 0.633, 0.4532, 0.5563], ["Y", 0.9266, 0.4269, 0.4112], ["Y", 0.4964, 0.6266, 0.3447], ["Y", 0.0844, 0.1489, 0.3676], ["O", 0.4628, 0.1623, 0.3735], ["O", 0.5172, 0.8219, 0.3835], ["O", 0.464, 0.6001, 0.9686], ["O", 0.2349, 0.6909, 0.7426], ["O", 0.4681, 0.732, 0.6619], ["O", 0.998, 0.8016, 0.7429], ["O", 0.7639, 0.2295, 0.7836], ["O", 0.9865, 0.003, 0.2559], ["O", 0.0083, 0.0427, 0.5203], ["O", 0.7549, 0.5934, 0.093], ["O", 0.5051, 0.4482, 0.4223], ["Y", 0.868, 0.9562, 0.4117], ["Al", 0.6874, 0.7296, 0.1033], ["O", 0.2845, 0.9814, 0.0822], ["O", 0.0618, 0.9469, 0.0331], ["Y", 0.6225, 0.8473, 0.5501], ["O", 0.7764, 0.3371, 0.5089], ["O", 0.2301, 0.8948, 0.5913], ["O", 0.2176, 0.2334, 0.2353], ["O", 0.936, 0.3535, 0.9843], ["Y", 0.6549, 0.168, 0.4313], ["Y", 0.145, 0.8962, 0.2105], ["O", 0.2118, 0.4231, 0.982], ["O", 0.3031, 0.777, 0.2527], ["O", 0.5253, 0.4916, 0.7159], ["O", 0.185, 0.4452, 0.6645], ["O", 0.0363, 0.5873, 0.8799], ["O", 0.6736, 0.8285, 0.984], ["O", 0.7499, 0.052, 0.5811], ["O", 0.5439, 0.9789, 0.1458], ["O", 0.0644, 0.5226, 0.1436], ["O", 0.6749, 0.9826, 0.3656], ["Y", 0.9221, 0.6553, 0.1829], ["Y", 0.9131, 0.182, 0.903], ["O", 0.5523, 0.2409, 0.6112], ["O", 0.7461, 0.6108, 0.8271], ["O", 0.5542, 0.7353, 0.181], ["O", 0.3302, 0.6492, 0.4545], ["Y", 0.3891, 0.1481, 0.5616], ["O", 0.0179, 0.1782, 0.7449], ["Y", 0.6904, 0.0437, 0.7635], ["Y", 0.3549, 0.8734, 0.7354], ["Y", 0.2026, 0.2831, 0.8063], ["Al", 0.8397, 0.2064, 0.2403], ["O", 0.8443, 0.5868, 0.3427], ["O", 0.667, 0.85, 0.7419], ["O", 0.2407, 0.0079, 0.3446], ["O", 0.2017, 0.945, 0.8481], ["Al", 0.1278, 0.5512, 0.0001], ["O", 0.1206, 0.4898, 0.4212], ["O", 0.9199, 0.7678, 0.0116], ["Y", 0.4087, 0.4243, 0.0231], ["Y", 0.1995, 0.6102, 0.2917], ["O", 0.9039, 0.5653, 0.5707]]}, "structure_after_r2scan": {"lattice_angstrom": [[11.439, 0.154, -0.113], [0.154, 11.206, -0.25], [-0.113, -0.25, 11.217]], "sites_fractional": [["Y", 0.3292, 0.8573, 0.4366], ["Y", 0.5571, 0.6707, 0.83], ["O", 0.4414, 0.2596, 0.1465], ["Al", 0.1653, 0.383, 0.5325], ["Al", 0.6057, 0.8851, 0.2606], ["O", 0.8161, 0.1425, 0.0987], ["Y", 0.8968, 0.2035, 0.6004], ["Al", 0.5569, 0.9339, 0.9802], ["O", 0.6104, 0.3626, 0.9818], ["O", 0.0457, 0.2915, 0.5031], ["Y", 0.3588, 0.0989, 0.2187], ["O", 0.5826, 0.0735, 0.9232], ["Y", 0.5529, 0.3084, 0.7936], ["Y", 0.7802, 0.4505, 0.9352], ["O", 0.1364, 0.1774, 0.9738], ["O", 0.3719, 0.5102, 0.2237], ["O", 0.4438, 0.953, 0.5835], ["Y", 0.6145, 0.2002, 0.0861], ["O", 0.7588, 0.8281, 0.2034], ["O", 0.8537, 0.1613, 0.3836], ["Y", 0.0966, 0.3264, 0.114], ["Y", 0.0892, 0.7902, 0.9041], ["Y", 0.8692, 0.9469, 0.0805], ["O", 0.6628, 0.655, 0.4766], ["O", 0.0567, 0.7426, 0.2808], ["O", 0.309, 0.3383, 0.5055], ["O", 0.2421, 0.1352, 0.6815], ["O", 0.821, 0.8154, 0.5096], ["Y", 0.3808, 0.752, 0.0719], ["O", 0.4478, 0.8447, 0.911], ["Y", 0.4045, 0.3505, 0.3376], ["O", 0.6848, 0.2651, 0.2608], ["Al", 0.1817, 0.0271, 0.9777], ["O", 0.8394, 0.9902, 0.8806], ["Al", 0.8182, 0.6681, 0.4667], ["Y", 0.3638, 0.5545, 0.619], ["Y", 0.8202, 0.7825, 0.8202], ["Y", 0.0663, 0.611, 0.6769], ["O", 0.2014, 0.6936, 0.0321], ["Y", 0.0998, 0.9965, 0.6733], ["O", 0.3837, 0.3034, 0.8584], ["O", 0.9605, 0.3038, 0.2523], ["Y", 0.671, 0.5003, 0.5895], ["Y", 0.9248, 0.4293, 0.4189], ["Y", 0.5029, 0.6266, 0.3439], ["Y", 0.075, 0.1451, 0.3608], ["O", 0.4622, 0.1649, 0.3836], ["O", 0.5133, 0.8271, 0.3747], ["O", 0.4542, 0.5976, 0.9698], ["O", 0.2444, 0.6774, 0.7251], ["O", 0.4772, 0.7118, 0.6595], ["O", 0.9933, 0.796, 0.737], ["O", 0.7662, 0.2485, 0.8072], ["O", 0.9806, 0.9982, 0.2517], ["O", 0.0081, 0.0473, 0.5145], ["O", 0.7599, 0.5891, 0.0751], ["O", 0.5234, 0.4606, 0.4499], ["Y", 0.8639, 0.9621, 0.4082], ["Al", 0.6872, 0.7245, 0.0985], ["O", 0.2822, 0.9739, 0.0847], ["O", 0.0571, 0.9555, 0.0281], ["Y", 0.62, 0.8515, 0.5431], ["O", 0.7751, 0.3463, 0.5268], ["O", 0.2161, 0.875, 0.5841], ["O", 0.2157, 0.2418, 0.2531], ["O", 0.9369, 0.3553, 0.9902], ["Y", 0.6566, 0.1788, 0.4425], ["Y", 0.1415, 0.8893, 0.2045], ["O", 0.2144, 0.4195, 0.9832], ["O", 0.2978, 0.7718, 0.2514], ["O", 0.5275, 0.4813, 0.7182], ["O", 0.1728, 0.4344, 0.6819], ["O", 0.0477, 0.5886, 0.8712], ["O", 0.6691, 0.8141, 0.9734], ["O", 0.7651, 0.064, 0.5803], ["O", 0.5416, 0.9752, 0.1397], ["O", 0.0786, 0.527, 0.1423], ["O", 0.6695, 0.9872, 0.3693], ["Y", 0.9264, 0.6498, 0.171], ["Y", 0.9187, 0.1752, 0.9134], ["O", 0.5586, 0.1869, 0.6383], ["O", 0.7365, 0.5927, 0.8007], ["O", 0.5565, 0.7308, 0.1757], ["O", 0.338, 0.6484, 0.4488], ["Y", 0.388, 0.1427, 0.567], ["O", 0.0149, 0.1747, 0.7516], ["Y", 0.6929, 0.0546, 0.7591], ["Y", 0.3458, 0.8499, 0.7269], ["Y", 0.1989, 0.2822, 0.8098], ["Al", 0.8319, 0.2185, 0.2411], ["O", 0.8566, 0.5893, 0.3342], ["O", 0.6663, 0.8606, 0.7345], ["O", 0.2342, 0.0102, 0.3431], ["O", 0.2008, 0.9413, 0.8442], ["Al", 0.1358, 0.5543, 0.9951], ["O", 0.1138, 0.5094, 0.4532], ["O", 0.9195, 0.7678, 0.0053], ["Y", 0.408, 0.4216, 0.0282], ["Y", 0.201, 0.6093, 0.3019], ["O", 0.8832, 0.5702, 0.5708]]}, "run_times": ["r²SCAN and HSE06 on the channel's crystal in our DFT code (8 atoms): 26 s on 16 vCPUs (Intel Xeon).", "melt, quench and vibrations of the glass with PET-MAD, 6 runs (100 atoms): 1,628 to 1,835 s each on 4 vCPUs (AMD EPYC, Intel Xeon).", "r²SCAN relaxation of the glass in our DFT code, 6 runs (100 atoms): 88 to 340 s each on 16 vCPUs (AMD EPYC, Intel Xeon).", "levels of the glass in our DFT code, once with HSE06 and twice with dielectric-dependent PBE0, 6 runs (100 atoms): 212 to 380 s each on 16 vCPUs (AMD EPYC, Intel Xeon).", "melt and quench of the insulator on the channel with PET-MAD, 10 runs (219 atoms): 498 to 783 s each on 16 vCPUs (Intel Xeon).", "r²SCAN relaxation of the stack in our DFT code, 10 runs (219 atoms): 92 to 165 s each on 16 vCPUs (AMD EPYC, Intel Xeon)."]}